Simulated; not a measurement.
{"property": "binding energies and charge levels of a defect pair", "host": "zinc-blende GaAs", "formula": "GaAs", "space_group": "F-43m", "defect": "Be on a site of Ga next to Si on a site of Ga", "symbol": "Be_Ga–Si_Ga", "method": "The defects' values and the gaps are calculated by DFT, and not measured. The main ones are the hybrid HSE06's, with r²SCAN's beside them where those were obtained. The program is the DFT code, a plane-wave PAW code, at 420 eV, with one mean-value k-point in each supercell. In every functional the cell is held at r²SCAN's lattice, and the host's sites and the distances between them are r²SCAN's. At each charge r²SCAN relaxed many starts in the small cell (sites, bonds made or broken, spins and random moves), and the best of those in the main cell. HSE06 then relaxed the best few at the charges that might be stable, with further starts where a carrier might settle on one atom. In the main cell the lowest states' energies add r²SCAN's change from that k-point to a 2×2×2 mesh. Charged cells have Kumagai and Oba's correction (Phys. Rev. B 89, 195205), by our own code, with the static permittivity. Band edges are the perfect crystal's in the same functional, a hybrid's from a coarse mesh plus r²SCAN's change to a fine one, and they aren't shifted to the measured gap. As a check of the size, r²SCAN's lowest structures were relaxed again in the large cell. There is no spin–orbit coupling, dispersion term or vibrational energy. Each run's spin is collinear and fixed. Open shells with no net spin were tried only on dangling bonds in a covalent crystal, or where some moments had turned over by themselves. Holes on separate anions were mostly tried only with parallel spins, so their net spin is undecided.", "known_error": "Against 60 measured levels of pairs, most of them in Si and none a deep one in an oxide, this method's HSE06 missed by 0.09 eV on average and by at most 0.42, so close levels or spins may be in the wrong order, and 14 of the 60 came out metastable or at or beyond a band's edge. Against 18 measured binding energies HSE06 missed by 0.21 eV on average and by at most 0.74, nearly always binding too strongly. Other functionals' values weren't checked against measurements. Levels in wide-gap oxides and nitrides are probably less sure, since they move with the share of exact exchange. The large cell moved about 95% of r²SCAN's levels and bindings by 0.09 eV or less, though it tends to move a layered host's further. Searching 61 defects again, with three times the random moves, found a lower state in HSE06 for 5 of them, by 0.2 to 0.5 eV, and at 7 of 183 stable charges.", "definitions": "The two parts are nearest neighbours of their kinds of site, and an interstitial lies beside its partner or on an atom beside it. A binding energy is the separate parts' energy less the pair's, so it's positive where they attract. At a fixed charge the parts share it in the cheapest way that their counted states allow, which may leave a hole (h⁺) or an electron (e⁻) to the crystal. At a given Fermi level each has its own stable charge, and electrons come and go at that level. A neutral defect is the lowest of its neutral state and its charged ones with their carriers given to the crystal, at the band's edge or self-trapped. Each charge has the lowest sites, shape and spin that were found for it, so a level may join states on unlike sites. Levels are thermodynamic. Stable charges, structures and unlabelled values are HSE06's. A level at or just beyond an edge is of a localised state, and may lie inside the real gap, above all where HSE06's is too narrow. Another functional's values are for the same charges, from its own valence band, and may lie outside its own gap. They're left out where no such state was obtained in it, or its lowest isn't counted. A state isn't counted if a carrier has over 30% of its weight spread on the far half of the atoms, so shallow, hydrogen-like levels are missing, and such a donor or acceptor shows as charged across the gap. Nor is one in which the host breaks down at an extreme charge, by joining its anions with more holes than the parts bring or by further atoms leaving their sites, though most that have a milder charge's shape do count, as do most pairs with v_O at +2. Such states weren't searched in full. A state's energy is its cell's less the perfect cell's, with its electrons exchanged at the valence band's top and no reservoir for its atoms. Its nearest atoms are in Å from its middle. An atom's moment is the spin in its share of the cell, which can be a neighbour's dangling bond's. A small v is a vacancy.", "notes_with_values_in_HSE06_unless_they_name_another_method": [], "band_gap_eV": {"HSE06": 1.35, "r2SCAN": 0.96}, "binding_energies": {"at_fixed_charge": [{"reaction": "Be_Ga(-1) + Si_Ga(+1) → Be_Ga–Si_Ga(0)", "binding_eV": {"HSE06": 0.28, "r2SCAN": 0.27, "r2SCAN_in_the_large_cell": 0.27}}], "by_fermi_level_in_HSE06": [{"fermi_level": "the valence band's top", "reaction": "Be_Ga(-1) + Si_Ga(+1) → Be_Ga–Si_Ga(0)", "binding_eV": {"HSE06": 0.28}}, {"fermi_level": "mid-gap", "reaction": "Be_Ga(-1) + Si_Ga(+1) → Be_Ga–Si_Ga(0)", "binding_eV": {"HSE06": 0.28}}, {"fermi_level": "the conduction band's bottom", "reaction": "Be_Ga(-1) + Si_Ga(+1) → Be_Ga–Si_Ga(0)", "binding_eV": {"HSE06": 0.28}}], "between_neutral_defects_in_HSE06": {"binding_eV": {"HSE06": 1.63}, "with_their_carriers_in_the_crystal": ["Be_Ga(-1)", "Si_Ga(+1)"]}, "further_apart_in_r2SCAN": {"charge": 0, "about": "Some pairings beyond nearest neighbours, on the nearest pair's kinds of site, each relaxed once at its spin, with no search. A negative energy means that it's bound more strongly.", "pairings": [{"sites_apart_Å": 5.67, "energy_above_the_nearest_pair_eV": {"r2SCAN": 0.06}}]}}, "stable_charges_in_HSE06": [0], "charge_transition_levels": [], "parts_alone": {"Be_Ga": {"stable_charges_in_HSE06": [-1], "charge_transition_levels": []}, "Si_Ga": {"stable_charges_in_HSE06": [1], "charge_transition_levels": []}}, "states": [{"method": "HSE06, with r²SCAN's change to the finer mesh in its energy", "charge": 0, "stable_for_fermi_levels_eV": [0.0, 1.35], "net_spin_μB": 0, "structure": "One Be lies on a 4-fold site of Ga, with 4 As at 2.27 to 2.33 Å. One Si lies on a 4-fold site of Ga, with 4 As at 2.39 to 2.40 Å. Those two atoms are 3.95 Å apart.", "energy_eV": {"HSE06": 6838.749}, "of_which_Kumagai_Oba_correction_eV": 0, "nearest_atoms": ["Be 1.40 -1.40 0.02", "Si -1.40 1.40 -0.02", "As 0.09 -2.73 1.31", "As 2.73 -0.09 1.31", "As 2.70 -2.70 -1.33", "As 0.04 -0.04 -1.29", "As -0.05 2.80 1.37", "As -2.80 0.05 1.37", "As -2.79 2.79 -1.38"]}], "search": {"charges_tried": [-2, -1, 0, 1, 2], "r2SCAN_relaxations_in_the_small_cell": 230, "r2SCAN_relaxations_in_the_main_cell": 12, "HSE06_relaxations": 1}, "host_crystal": {"lattice": "relaxed in r²SCAN", "primitive_cell_Å": ["2.8335 -2.8335 0.0000", "-2.8335 0.0000 -2.8333", "2.8335 2.8335 0.0000"], "atoms_Å": ["Ga 0.0000 0.0000 0.0000", "As 1.4167 -1.4167 -1.4167"], "static_permittivity_in_r2SCAN_xx_yy_zz": [13.6, 13.6, 13.6], "supercells": {"small": {"atoms": 64, "nearest_image_Å": 11.3}, "main": {"atoms": 216, "nearest_image_Å": 17.0, "matrix": [[3, 6, 3], [3, 0, 3], [3, 0, -3]], "k_point": [0.23, -0.23, -0.25]}, "large": {"atoms": 440, "nearest_image_Å": 23.7}}}, "run_times": ["search of many r²SCAN relaxations, four at a time, in the small cell, 9 runs (64 atoms): 811 to 2,408 s each on 16 vCPUs (AMD EPYC, Intel Xeon).", "r²SCAN relaxation, in the main cell: 72 s on 32 vCPUs (AMD EPYC).", "r²SCAN relaxation, in the main cell, 13 runs: 7 to 19 s each on one H100.", "HSE06 band edges, in the primitive cell (2 atoms): 15 s on 32 vCPUs (AMD EPYC).", "r²SCAN band edges, in the primitive cell, 2 runs (2 atoms): 6 to 25 s each on 32 vCPUs (AMD EPYC).", "HSE06 relaxation, in the main cell, 2 runs: 16 to 19 s each on one H100.", "r²SCAN single point, in the main cell on 2×2×2 k-points: 273 s on 32 vCPUs (AMD EPYC).", "r²SCAN single point, in the main cell on 2×2×2 k-points, 6 runs: 11 s each on one H100.", "r²SCAN single point, in the main cell: 5 s on one H100.", "r²SCAN relaxation, in the large cell, 2 runs: 14 to 18 s each on one H100."]}